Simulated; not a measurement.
{"step": "Ti(cyclo[CCHCHCHCH])(Cp)* → Ti(Cp)* + cyclo[CCHCHCHCH]*", "abbreviations": {"Cp": "cyclopentadienyl, C5H5"}, "face": "Al₃Ti(110)", "about": "Part of a network of reactions for the thermal atomic layer deposition of Al3Ti on itself. The slab was cut from the crystal at rev-vdW-DF2's lattice (a = 3.833, c = 8.610 Å), and is 8.1 Å thick, with its lowest 57% of atoms held and Al outermost. In rev-vdW-DF2 it had the lowest surface energy of 23 endings of 9 low-index faces that aren't polar, each in its smallest cell, at chemical potentials midway between those of the film's equilibria with its two neighbouring solids. In rev-vdW-DF2's tests of this slab with Cl, CO and an adatom, a finer k-mesh than the energies' moved an energy of adsorption by up to 0.03 eV (1.9%), a wider cell (where the site was the same) by 0.007 eV (0.5%), and more held layers by 0.07 eV (4.5%), where the percentages are of those energies' mean size.", "method": "Plane-wave PAW DFT in our DFT code. rev-vdW-DF2 made the structures and vibrations, from starts that learned potentials proposed, and r²SCAN+rVV10, optB88-vdW and RPBE are single points on those structures. optB88-vdW is close kin to rev-vdW-DF2, so their agreement shows little, and RPBE has no dispersion, so it binds large fragments too weakly. A star marks what is adsorbed. Each fragment is alone in its cell on a clean face, where a film that grows is crowded and rough. Energies are electronic, with no zero-point energy unless they say so. The slab is Al88Ti24, with its lowest 64 atoms held, in a cell of 1.87 nm² by 27.5 Å, with a dipole correction. Its k-mesh is 2×2 shifted for structures and 2×2 shifted for energies, which are extrapolated from a Gaussian smearing of 0.2 eV. Each energy had a search for lower electronic states. rev-vdW-DF2's also tested for a magnet, and the other methods have spin only where it found one. Wavenumbers are with the slab held still, so by the reduced mass the stretch of a bond to one of its atoms is too low, by up to about half where that atom is much the lighter. Reactants and products are each at their lowest found, and apart, from runs that aren't among those timed here. Atoms count as bonded within 1.22 times the sum of their covalent radii plus 0.1 Å, and hollows of different stacking aren't told apart.", "search": "The learned potential PET-MAD began 32 scans, and refined the lowest, which it also tried at 24 other places. Another learned potential climbed from 32 copies of the lowest tops. DFT tried 1 of the lowest paths, and a lower one may exist. Moves between sites and conformers are taken to be faster than the step. One calculator jumped between all these structures, which is the likely cause of any warning on its trajectory's energy.", "known_errors": ["Against 15 barriers of small molecules on Ru, Rh, Ir and NiAl, derived from measurements (three are those of functionals that match molecular beams, one of them RPBE), the mean absolute error was 0.41 eV (46% of the mean size) in rev-vdW-DF2, 0.50 (55%) in r²SCAN+rVV10, 0.35 (39%) in optB88-vdW and 0.16 (18%) in RPBE. On average rev-vdW-DF2 put the 7 from the gas 0.56 eV (77%) too low, the 5 splittings on the surface 0.29 eV (31%) too low and the 3 recombinations 0.28 eV (22%) too high. In rev-vdW-DF2, 29 differences between them of over 0.2 eV (0.87 on average) were 58% off, and 86% had the right sign. So rev-vdW-DF2 missed our pass mark (0.2 eV and 25%, with differences under 50% off and 85% right in sign). RPBE met it. Trends between faces are barely tested. No measured case had a halogen, a precursor or a large ligand, or was on Mo or a silicide.", "In all 26 whole reactions that were checked against tabulated enthalpies (of metal halides, carbonyls and RuO₄), all four methods put the way from the gaseous precursor to the film too far uphill, by a mean 1.6 to 1.9 eV a molecule (47% to 57% of the mean size). Their spread doesn't show this error, and how it's shared among the steps is unknown.", "A random 162 steps were searched again on PET-MAD alone, about three times as hard and from another seed. In rev-vdW-DF2 its top was over 0.1 eV lower (about 14% of a typical barrier) in 24, and that much higher in 11. Only 10 of the lower ones were converged saddles that lead to the products, and those were at most 0.5 eV lower.", "As a test of the program alone, VASP made r²SCAN+rVV10 single points on the same structures for 1099 steps of smaller fragments without spin. Its barriers differed from our DFT code's by a mean 0.004 eV (0.6% of their mean size), and by at most 0.03."], "outcome": "The top is a saddle that was converged on DFT's forces, with a negative curvature along its mode. DFT relaxations from its two sides gave the structures before and after it. Those could stop at 0.05 eV/Å, so either may be a shelf and no true minimum.", "top_above_the_reactants_eV": {"rev-vdW-DF2": 0.57, "r²SCAN+rVV10": 0.53, "optB88-vdW": 0.54, "RPBE": 0.47, "range": "0.10 eV, 19% of their mean size (0.04 eV without RPBE)"}, "reaction_energy_eV": {"rev-vdW-DF2": 0.36, "r²SCAN+rVV10": 0.26, "optB88-vdW": 0.34, "RPBE": 0.13, "range": "0.23 eV, 84% of their mean size (0.10 eV without RPBE)", "signs": "agree"}, "rates": {"about": "By transition-state theory, at kT/h over the highest in free energy of the top and the two sides, with no tunnelling, diffusion or count of equivalent paths. Where two fragments meet, a constant is per site, and is to be multiplied by both coverages. The adsorbate's atoms vibrate harmonically on a rigid slab, with imaginary modes and those under 50 cm⁻¹ raised to that, which understates the entropy of what is loosely bound.", "°C": [200, 300, 400], "forward": {"rev-vdW-DF2_zero_point_change_to_the_top_eV": -0.03, "rev-vdW-DF2_prefactor_over_the_top_at_300_°C_per_s": "1.1e+13", "log10_rate_constant_per_s": {"rev-vdW-DF2": [7.2, 8.3, 9.0], "r²SCAN+rVV10": [7.6, 8.6, 9.3], "optB88-vdW": [7.5, 8.5, 9.2], "RPBE": [8.2, 9.1, 9.7], "range": [1.0, 0.8, 0.7], "range_without_RPBE": [0.4, 0.3, 0.3]}}, "backward": {"rev-vdW-DF2_zero_point_change_to_the_top_eV": -0.01, "rev-vdW-DF2_prefactor_over_the_top_at_300_°C_per_s": "3.3e+12", "log10_rate_constant_per_s": {"rev-vdW-DF2": [10.4, 10.8, 11.1], "r²SCAN+rVV10": [9.7, 10.2, 10.6], "optB88-vdW": [10.6, 10.9, 11.2], "RPBE": [9.0, 9.6, 10.1], "range": [1.6, 1.3, 1.1], "range_without_RPBE": [0.9, 0.7, 0.6]}}}, "in_rev-vdW-DF2": {"apart": {"Ti(cyclo[CCHCHCHCH])(Cp)*": "Ti to 4 Al and 1 Ti; C to 1 Al (×2)", "Ti(Cp)*": "Ti to 5 Al", "cyclo[CCHCHCHCH]*": "C to 2 Al; C to 1 Al"}, "along_the_path": {"before": {"eV_against_the_top_on_the_structures_mesh": -0.58, "parting_Ti1–C12_Å": 2.21, "bonded": "Ti to 4 Al and 1 Ti; C to 1 Al (×2)"}, "top": {"eV_against_the_top_on_the_structures_mesh": 0.0, "parting_Ti1–C12_Å": 3.3, "bonded": "Ti to 4 Al and 1 Ti; C to 2 Al; C to 1 Al"}, "after": {"eV_against_the_top_on_the_structures_mesh": -0.18, "parting_Ti1–C12_Å": 4.1, "bonded": "Ti to 5 Al and 1 Ti; C to 2 Al; C to 1 Al"}}, "at_the_top": {"bonds_to_the_slab_Å": {"Ti1–Ti(s)": [2.67], "Ti1–Al(s)": [2.79, 2.83, 2.88, 2.9], "C12–Al(s)": [1.99, 2.17], "C13–Al(s)": [2.29]}, "own_bonds_Å": {"Ti1–C2": 2.39, "Ti1–C4": 2.36, "C2–C4": 1.42, "Ti1–C6": 2.33, "C4–C6": 1.42, "Ti1–C8": 2.35, "C6–C8": 1.42, "Ti1–C10": 2.38, "C2–C10": 1.42, "C8–C10": 1.43, "C12–C13": 1.47, "C13–C15": 1.41, "C15–C17": 1.41, "C12–C19": 1.44, "C17–C19": 1.4}, "bader_charge_e": -0.94, "bader_charges_e": {"Ti1": 1.05, "C2": -0.15, "C4": -0.16, "C6": -0.15, "C8": -0.16, "C10": -0.16, "C12": -1.08, "C13": -0.31, "C15": -0.06, "C17": -0.06, "C19": -0.08}, "work_function_eV": {"clean": 4.31, "with_it": 4.16}, "d_band_centre_of_the_bonded_atoms_when_clean_eV": 1.23, "moment_of_the_cell_μB": 0.87, "largest_move_of_a_slab_atom_Å": 0.19, "wavenumbers_cm-1": "83i 47 52 65 72 81 107 126 136 160 213 259 299 319 366 570 588 589 594 710 725 771 782 797 811 819 823 824 834 873 878 883 994 995 1000 1038 1045 1047 1049 1109 1109 1134 1242 1260 1312 1341 1351 1403 1412 1412 1432 3080 3102 3111 3115 3120 3126 3127 3139 3146", "structure_Å": "Ti1 0.00 0.00 1.30; C2 -1.50 0.99 2.87; H3 -2.31 1.64 2.54; C4 -0.18 1.40 3.19; H5 0.19 2.42 3.20; C6 0.57 0.24 3.55; H7 1.62 0.22 3.82; C8 -0.29 -0.89 3.45; H9 -0.03 -1.92 3.68; C10 -1.57 -0.42 3.04; H11 -2.47 -1.03 2.92; C12 3.28 0.25 1.53; C13 3.39 -1.08 2.16; H14 2.82 -1.96 1.87; C15 4.13 -0.94 3.35; H16 4.36 -1.74 4.05; C17 4.51 0.42 3.49; H18 5.11 0.83 4.30; C19 4.02 1.14 2.39; H20 4.17 2.20 2.20; Ti(s) -0.09 0.04 -1.37; Al(s) 2.27 0.93 -0.04; Al(s) -2.47 -0.81 0.01; Al(s) -0.33 -2.54 0.09; Al(s) 0.18 2.59 0.05; Al(s) 4.46 -0.94 0.14"}}, "notes": ["Whatever has over nine atoms other than H is in a wider cell than the rest. Each energy is taken against its own cell's clean slab."], "run_times": ["a search for a fragment's poses with the learned potential PET-MAD (132 atoms): 1,513 s on 16 vCPUs (Intel Xeon).", "a search for a step's saddles with the learned potential PET-MAD (132 atoms): 1,981 s on 16 vCPUs (AMD EPYC).", "rev-vdW-DF2 search for a saddle and its ends in our DFT code, with the learned potential PET-MAD choosing the steps, 2 runs (132 atoms): 344 to 1,415 s each on 16 vCPUs (AMD EPYC).", "rev-vdW-DF2 relaxation of a slab in our DFT code (112 atoms): 39 s on 16 vCPUs (AMD EPYC).", "rev-vdW-DF2 single point on a slab in our DFT code, with a search for lower electronic states, 3 runs (112 to 132 atoms): 21 to 250 s each on 16 vCPUs (AMD EPYC).", "r²SCAN+rVV10 single point on a slab in our DFT code, with a search for lower electronic states, 2 runs (112 to 132 atoms): 121 to 1,297 s each on 16 vCPUs (AMD EPYC, Intel Xeon).", "optB88-vdW single point on a slab in our DFT code, with a search for lower electronic states, 2 runs (112 to 132 atoms): 41 to 740 s each on 16 vCPUs (AMD EPYC, Intel Xeon).", "RPBE single point on a slab in our DFT code, with a search for lower electronic states, 2 runs (112 to 132 atoms): 27 to 124 s each on 16 vCPUs (AMD EPYC).", "searches for saddles and their ends with a learned potential, and not DFT (132 atoms): 10 s on one shared H100.", "rev-vdW-DF2 force constants of an adsorbate by finite differences in our DFT code, 4 runs (132 atoms): 982 to 3,707 s each on 16 vCPUs (AMD EPYC, Intel Xeon)."]}